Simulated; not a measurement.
{"formula": "Tl2LaTbSe4", "space_group": "P2/m", "property": "relaxed structure and formation energy", "method": {"name": "r²SCAN+rVV10", "program": "our DFT code"}, "notes": ["A learned potential took the relaxation's first steps, and DFT finished it. No distortion of lower symmetry was looked for, except any that an order of spins or orbitals brings, so the crystal may be unstable against one.", "The values with spin–orbit coupling rest on a further run, with no atom moved. All the others leave it out. In our tests on six compounds, our DFT code and VASP differed by 0.01 eV per atom on average in the coupling's effect on the formation energy.", "The hull is built from a list of measured and predicted phases of these elements, in the same method. Most of those were relaxed by a learned potential and then loosely by DFT, which in a few left the potential's cell as it was.", "A label such as Tl1 counts that element's sites, in the structure's order.", "The formation energy is relative to hcp Tl, double hcp La, hcp Tb (taken without spin, though weak 5d moments would lower that metal by about 20 meV per atom in r²SCAN with 4f frozen) and trigonal Se.", "Our list of phases has no other structure of this formula, so none was compared.", "Tb is calculated as trivalent, with its 4f electrons held in the core, so their moment and levels are left out. Its PAW file is pslibrary's, regenerated with an added f projector that was set by agreement with VASP.", "Holding 4f in the core leaves false steps in formation energy from one lanthanide to the next. The energy above the hull mostly cancels these steps. A frozen 4f shell overstates the lanthanides' contraction. In our r²SCAN tests against measured cells, insulators' volumes were typically 2% too large with Pr or Nd and 1 to 2% too small with Dy to Tm, against 0.5% too large with Y, La or Lu.", "The gap in r²SCAN+rVV10 is typically 20 to 30% too narrow, by our tests.", "Its values with spin–orbit coupling are our DFT code's without it, plus the changes that VASP finds in r²SCAN, since our DFT code can't add it with our PAW files that hold 4f electrons in the core."], "structure": {"cell": {"a": 7.398, "b": 4.264, "c": 8.035, "beta": 107.78}, "sites": [["Tl", "1a", 0, 0, 0], ["Tl", "1e", 0.5, 0.5, 0], ["La", "1f", 0, 0.5, 0.5], ["Tb", "1g", 0.5, 0, 0.5], ["Se", "2m", 0.2486, 0, 0.7129], ["Se", "2n", 0.274, 0.5, 0.2914]], "relaxed_in": "r²SCAN+rVV10", "before_relaxation": {"source": "a calculated one from the Alexandria database", "space_group": "P2/m", "cell": {"a": 7.477, "b": 4.314, "c": 8.125, "beta": 107.81}, "sites": [["Tl", "1a", 0, 0, 0], ["Tl", "1e", 0.5, 0.5, 0], ["La", "1f", 0, 0.5, 0.5], ["Tb", "1g", 0.5, 0, 0.5], ["Se", "2m", 0.2467, 0, 0.7099], ["Se", "2n", 0.274, 0.5, 0.2937]]}}, "values": {"formation_energy_eV_per_atom": -1.619, "energy_above_hull_meV_per_atom": 8, "band_gap_eV": 1.51, "gap_is_direct": false, "least_direct_gap_eV": 1.71, "density_g_per_cm3": 7.04, "volume_Å3_per_atom": 30.17, "magnetic_order_without_4f_moments": "none", "formation_energy_with_spin_orbit_eV_per_atom": -1.586, "band_gap_with_spin_orbit_eV": 1.48, "least_direct_gap_with_spin_orbit_eV": 1.7, "dimensions_of_bonding": 3, "is_polar": false, "nearest_neighbours_Å": {"Tb–Se": 2.89, "La–Se": 2.99, "Tl–Se": 3.27}, "neighbours": {"Tl1": "6 Se (4 at 3.35 and 2 at 3.36 Å) [TlSe₆ octahedron, angles 79 to 101°]", "Tl2": "6 Se at 3.27 Å [TlSe₆ octahedron, angles 78 to 102°]", "La": "6 Se (4 at 2.99 and 2 at 3.00 Å) [LaSe₆ octahedron, angles 85 to 95°]", "Tb": "6 Se (2 at 2.89 and 4 at 2.90 Å) [TbSe₆ octahedron, angles 86 to 94°]", "Se1": "1 Tb at 2.89 Å, 2 La at 2.99 Å and 3 Tl (2 at 3.27 and 1 at 3.36 Å)", "Se2": "2 Tb at 2.90 Å, 1 La at 3.00 Å and 3 Tl (1 at 3.27 and 2 at 3.35 Å)"}, "lowest_mixture_of_other_formulas": [{"formula": "TlLaSe2", "space_group": "R-3m", "share_of_atoms": 0.5, "formation_energy_eV_per_atom": -1.645, "structure_is_by_analogy": true}, {"formula": "TlTbSe2", "space_group": "R-3m", "share_of_atoms": 0.5, "formation_energy_eV_per_atom": -1.609, "structure_is_from": "the Materials Project"}], "energy_above_that_mixture_meV_per_atom": 8}, "notes_on_the_results": {"notes": ["Through its 6 Se, Tl1 shares edges with 6 Tl, 4 La and 2 Tb, and corners with 6 Tb. Through its 6 Se, Tl2 shares edges with 6 Tl, 2 La and 4 Tb, and corners with 6 La. Through its 6 Se, La shares edges with 6 Tl, 2 La and 4 Tb, and corners with 6 Tl. Through its 6 Se, Tb shares edges with 6 Tl, 4 La and 2 Tb, and corners with 6 Tl.", "No moments survive from a start with parallel spins.", "The band gap is indirect, from the zone-boundary point k = (0, 0, 0.5) to the zone-boundary point k = (0.5, 0.5, −0.5). The least direct gap lies at the zone-boundary point k = (0, 0, 0.5). Here k is in the reciprocal axes of the conventional cell.", "In VASP's r²SCAN, the gap with spin–orbit coupling is 1.53 eV, against 1.57 eV without it."], "on_the_method": {"known_error": "On compounds with a large volume per atom in our tests, it missed measured formation enthalpies by 0.06 eV per atom and volumes by 1.7% on average. Its competing phases and elements may have used any of our builds. Put on one zero, their energies agreed within 0.13 meV per atom in nine of ten, but about one magnetic run in fifty ended in another state."}}, "run_times": {"relaxation_and_ground_state": ["The learned potential PET-OMat, first guess at the structure, which DFT may not use (8 atoms): 10 s on 4 vCPUs (Intel Xeon).", "Our DFT code, r²SCAN+rVV10 single point (8 atoms, 36 k-points, spin-polarised): 17 s on 4 vCPUs (Intel Xeon).", "Our DFT code, r²SCAN+rVV10 relaxation (8 atoms, 36 k-points, 5 steps): 24 s on 4 vCPUs (Intel Xeon).", "Our DFT code, r²SCAN+rVV10 relaxation (8 atoms, 168 k-points, 4 steps): 17 s on 16 vCPUs (Intel Xeon).", "Our DFT code, r²SCAN+rVV10 single point with band energies (8 atoms, 36 k-points, bands at 102 k-points): 9 s on 16 vCPUs (Intel Xeon).", "Our DFT code, r²SCAN+rVV10 single point with band energies (8 atoms, 36 k-points, bands at 36 k-points): 22 s on 4 vCPUs (Intel Xeon)."]}}